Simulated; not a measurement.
{"formula": "BaLa4Cu5O12", "space_group": "P4/m", "property": "electric field gradients and quadrupole couplings", "method": {"name": "r²SCAN+U (U = 3 eV on Cu)", "program": "dft", "known_error": "In our tests on 74 crystals, none a known magnet or with a U, 83 quadrupole couplings lay typically 10% from the measured ones, but small ones can be far off, and in four salts with nearly degenerate d orbitals Fe's Mössbauer splittings were mostly 1.6 to 3 times too large."}, "notes": ["The gradients are for atoms at rest. Vzz is the tensor's principal value of largest size. A coupling is the size of eQVzz/h, for the isotope's tabulated quadrupole moment Q (Stone, IAEA, INDC(NDS)-0833, 2021). A site's number counts its element's sites in the structure's order.", "The gradients are those of the magnetic state, whose order, uneven filling of the orbitals or slight distortion can give a site a gradient or an asymmetry that the structure's symmetry forbids. Where it makes a site's atoms differ, the largest is given. An NQR line leaves out the hyperfine field of that order, which would split it.", "The remaining notes are on the crystal's structure and ground state.", "In our tests on ten oxides and oxychlorides of divalent Cu, the gap in r²SCAN with a U missed measured ones by 0.4 eV on average, and was from 1.0 too narrow to 0.4 too wide.", "r²SCAN+U can choose the wrong magnetic order, or give one to a crystal that really has none."], "caution": "The crystal's structure or ground state is in some doubt; see the notes after the results.", "values": {"sites": {"Ba": {"Vzz_1e21_V_per_m2": -2.23, "asymmetry": 0.0, "isotope": "137Ba", "quadrupole_coupling_size_MHz": 12.7, "highest_NQR_line_MHz": 6.37}, "La": {"Vzz_1e21_V_per_m2": 14.3, "asymmetry": 0.67, "isotope": "139La", "quadrupole_coupling_size_MHz": 71.3, "highest_NQR_line_MHz": 14.5}, "Cu1": {"Vzz_1e21_V_per_m2": 0.74, "asymmetry": 0.0, "Vzz_axis": "along c", "isotope": "63Cu", "quadrupole_coupling_size_MHz": 3.91, "highest_NQR_line_MHz": 1.96}, "Cu2": {"Vzz_1e21_V_per_m2": -8.97, "asymmetry": 0.07, "Vzz_axis": "at right angles to c", "isotope": "63Cu", "quadrupole_coupling_size_MHz": 47.7, "highest_NQR_line_MHz": 23.9}, "O1": {"Vzz_1e21_V_per_m2": 8.92, "asymmetry": 0.33, "isotope": "17O", "quadrupole_coupling_size_MHz": 5.52, "highest_NQR_line_MHz": 1.62}, "O2": {"Vzz_1e21_V_per_m2": 6.58, "asymmetry": 0.2, "isotope": "17O", "quadrupole_coupling_size_MHz": 4.07, "highest_NQR_line_MHz": 1.21}, "O3": {"Vzz_1e21_V_per_m2": 9.05, "asymmetry": 0.26, "isotope": "17O", "quadrupole_coupling_size_MHz": 5.6, "highest_NQR_line_MHz": 1.66}}}, "structure": {"cell": {"a": 8.684, "c": 3.853}, "sites": [["Ba", "1a", 0, 0, 0], ["La", "4j", 0.2014, 0.3737, 0], ["Cu", "1d", 0.5, 0.5, 0.5], ["Cu", "4k", 0.0955, 0.6712, 0.5], ["O", "4j", 0.0891, 0.6513, 0], ["O", "4k", 0.1055, 0.2332, 0.5], ["O", "4k", 0.2873, 0.5526, 0.5]], "relaxed_in": "r²SCAN+U (U = 3 eV on Cu)", "starting_structure": "a calculated one from the Materials Project"}, "ground_state": {"method": "r²SCAN+U", "program": "dft", "energy_above_hull_meV_per_atom": 12, "magnetic_order": "antiferromagnetic"}, "notes_on_the_results": {"notes": ["By Löwdin's projections, Cu1's d orbitals hold 9.35 electrons, and dxy + dx²−y² − (dxz + dyz)/2 − dz² is −0.46, with z along the axis of Vzz; Cu2's d orbitals hold 9.33 electrons, and dxy + dx²−y² − (dxz + dyz)/2 − dz² is −0.53, with z along the axis of Vzz. These counts move charge from anions to cations, so they compare only between sites with like neighbours, and to about 0.03 electron. A positive imbalance makes Vzz more positive, but uneven p orbitals, which aren't counted, often outweigh it.", "The remaining notes are on the crystal's structure and ground state.", "The electrons with a U may settle in several states, and this is the lowest that a search found in this cell."]}, "run_times": {"this_property": ["r²SCAN+U single point with electric field gradients (44 atoms, 90 k-points, spin-polarised): 52 s on 16 vCPUs (AMD EPYC).", "r²SCAN+U single point (44 atoms, 90 k-points, spin-polarised): 86 s on 16 vCPUs (AMD EPYC).", "Together these used 37 vCPU-minutes."]}}